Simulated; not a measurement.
{"formula": "Ag2GaS3", "space_group": "Cc", "property": "lattice thermal conductivity", "of": {"temperature_K": 300}, "method": {"name": "the phonons' Boltzmann equation with three-phonon, four-phonon and isotope scattering but none by electrons, and wave-like tunnelling between branches, on forces from r²SCAN", "program": "The DFT code, phono3py 4.13 and FourPhonon 1.3, with our own scripts for the force constants", "known_error": "In our test on six metals, against the lattice's part in published calculations that have the electrons' scattering, three came within 15% and three were about 2 to 4 times too high, and four carbides and nitrides that we checked for their high values were 4 to 9 times too high."}, "notes": ["The crystal is taken as perfectly ordered, and any mixing of its elements on one kind of site, as in a solid solution, would usually lower the conductivity, and greatly if their masses differ widely.", "The conductivity is a mean over directions, for the perfect lattice as it is at 0 K, whether or not that survives to this temperature.", "The force constants were fitted to the forces in 142 randomly displaced supercells, without the long-range forces of Born charges, which need a gap.", "In r²SCAN the crystal has no gap, or one of under 0.1 eV. Heat that electrons carry, which is most of a good metal's, is left out, and so is their scattering of phonons. In our test, InAs, InSb and black phosphorus, whose calculated gaps are under 0.1 eV, came within 13% of their measured conductivities. Cu, TiC and θ-TaN came within 15% of the lattice's part in published calculations that have that scattering, but W was 4 times as high. Al was about 2 to 3.5 times as high as published even without it. TiN, HfN, TaC and NbC, which were checked for their high values, were 4 to 9 times as high as published lattice parts.", "The strongest bonds set the cubic forces' share, which says little of a loosely held atom.", "The carriers' medians are weighted by the heat that each mode carries, and that of the free path needn't be the product of the other two. These medians follow whichever modes still carry the heat, so more scattering can raise them.", "Branches are counted from the lowest at each wavevector.", "The phonons' mesh has 810 wavevectors, and a listed mode's share of the heat is that of all its equivalent wavevectors together. The modes nearest Γ also stand for the longer waves that the mesh misses, so their shares, and those of the lowest frequencies, depend on the mesh. The four-phonon rates are sampled at random, so the lifetime and share of a mode that is scattered mostly that way can be far off.", "Tunnelling between branches is in the conductivity, and is left out of the shares of the heat and of the medians.", "An element's sites are numbered in the order in which the structure lists them.", "The heat capacity and the diffusivity too are the vibrations' alone.", "The supercells' electrons are smeared by 0.2 eV, which weakens any anomaly that comes from the Fermi surface.", "Wavevectors q are in the reciprocal axes of the conventional cell."], "caution": "Some of these results are doubtful; see the notes after them.", "structure": {"cell": {"a": 6.794, "b": 12.171, "c": 6.678, "beta": 107.46}, "sites": [["Ag", "4a", 0, 0.0896, 0], ["Ag", "4a", 0.0071, 0.2523, 0.5009], ["Ga", "4a", 0.0191, 0.4218, 0.0123], ["S", "4a", 0.368, 0.4181, 0.1146], ["S", "4a", 0.3917, 0.2331, 0.6141], ["S", "4a", 0.3963, 0.0725, 0.149]], "relaxed_in": "r²SCAN", "starting_structure": "a calculated one from the Open Quantum Materials Database"}, "values": {"conductivity_W_per_m_K": 1.2, "conductivity_by_axis_W_per_m_K": {"a": 1.2, "b": 1.1, "c": 1.4}, "principal_conductivities_W_per_m_K": [1.1, 1.2, 1.4], "isotopically_pure_conductivity_W_per_m_K": 1.2, "conductivity_in_100_nm_grains_W_per_m_K": 0.84, "conductivity_by_axis_within_one_100_nm_grain_W_per_m_K": {"a": 0.78, "b": 0.77, "c": 0.99}, "frequency_below_which_heat_is_carried_in_100_nm_grains_cm-1": {"50%": 29, "90%": 87}, "percent_of_heat_by_the_lowest_three_branches_in_100_nm_grains": 71, "lattice_thermal_diffusivity_mm2_per_s": 0.71, "isochoric_heat_capacity_MJ_per_m3_K": 1.74, "heat_carriers": {"median_free_path_nm": 45, "median_speed_km_per_s": 1.7, "median_lifetime_ps": 21, "percent_of_heat_capacity_that_carries_half_the_heat": 0.36}, "frequency_below_which_heat_is_carried_cm-1": {"50%": 25, "90%": 63}, "percent_of_heat_by_frequency_cm-1": {"0 to 20": 32, "20 to 40": 48, "40 to 60": 9, "60 to 80": 3, "80 to 100": 2, "100 to 120": 3, "over 120": 2}, "percent_of_heat_by_branch": {"1": 30, "2": 31, "3": 20, "4": 2, "5": 2, "6": 1, "7 to 36": 14}, "modes_that_carry_the_most_heat": [{"branch": 3, "at": "q = (0, 1/5, 0)", "equivalent_wavevectors": 2, "frequency_cm-1": 25, "speed_km_per_s": 4.3, "lifetime_ps": 29, "percent_of_heat": 3.4}, {"branch": 3, "at": "q = (1/9, 0, 0)", "equivalent_wavevectors": 2, "frequency_cm-1": 24, "speed_km_per_s": 4.0, "lifetime_ps": 33, "percent_of_heat": 3.4}, {"branch": 3, "at": "q = (0, 0, 1/9)", "equivalent_wavevectors": 2, "frequency_cm-1": 25, "speed_km_per_s": 4.2, "lifetime_ps": 30, "percent_of_heat": 3.4}, {"branch": 2, "at": "q = (1/9, 1/5, −1/9)", "equivalent_wavevectors": 4, "frequency_cm-1": 16, "speed_km_per_s": 2.1, "lifetime_ps": 58, "percent_of_heat": 2.8}, {"branch": 2, "at": "q = (0, 1/5, 1/9)", "equivalent_wavevectors": 4, "frequency_cm-1": 17, "speed_km_per_s": 2.1, "lifetime_ps": 59, "percent_of_heat": 2.8}, {"branch": 3, "at": "q = (1/9, 1/5, 0)", "equivalent_wavevectors": 4, "frequency_cm-1": 32, "speed_km_per_s": 3.8, "lifetime_ps": 17, "percent_of_heat": 2.6}, {"branch": 2, "at": "q = (1/9, 0, −1/9)", "equivalent_wavevectors": 2, "frequency_cm-1": 14, "speed_km_per_s": 2.1, "lifetime_ps": 78, "percent_of_heat": 2.1}, {"branch": 1, "at": "q = (0, 1/5, 1/9)", "equivalent_wavevectors": 4, "frequency_cm-1": 13, "speed_km_per_s": 1.9, "lifetime_ps": 51, "percent_of_heat": 2.1}], "heat_capacity_weighted_anharmonic_linewidth_percent_of_frequency": 3.1, "cubic_forces_at_classical_thermal_displacements_percent_of_harmonic": 25, "four_phonon_percent_of_heat_carrying_phonons_scattering": 23, "tunnelling_percent_of_conductivity": 9}, "ground_state": {"method": "r²SCAN", "program": "dft", "energy_above_hull_meV_per_atom": 76, "magnetic_order": "none"}, "notes_on_the_results": {"notes": ["Its phonons live so long that scattering by electrons, which is left out, may well dominate. So the conductivity may be several times too high, and fall too fast with temperature.", "The direction of the lowest principal value lies along b.", "The conductivity would be 32% higher without four-phonon scattering, and 1% lower in the relaxation-time approximation.", "Our own correction for the longest sound waves, which phono3py's mesh samples poorly, gives 15% of the conductivity.", "The grains' walls are taken to scatter every phonon. The conductivity in grains includes 0.11 W/(m K) of tunnelling, which was calculated again with the walls' scattering added to the modes' widths. The values by axis within one grain include tunnelling.", "Tunnelling isn't calculated again for the mean values without four-phonon scattering and with one isotope of each element, but is held at 0.11 W/(m K).", "By the fitted force constants, the lowest optical mode at Γ is 39 cm⁻¹, moving the atoms mostly along a, with 81% of its kinetic energy on Ag (46% on Ag1 and 35% on Ag2) and 13% on S; and the lowest mode of the waves that double the cell, at q = (1/2, 1/2, 0), is 29 cm⁻¹, moving the atoms mostly along c, with 58% of its kinetic energy on Ag (37% on Ag2 and 21% on Ag1), 22% on S and 20% on Ga. Under 40 cm⁻¹ the fit can be off by tens of cm⁻¹, and can hide a weak instability. A mode can be low because its atoms are heavy, so these shares needn't show which atom is held most loosely.", "A separate calculation of its harmonic spectrum, by frozen waves, found no imaginary mode at its own wavevectors."]}, "run_times": {"this_property": ["Drawing of randomly displaced supercells: 2 s on 4 vCPUs (AMD EPYC).", "r²SCAN single point, 146 runs: from 8 s (36 atoms, 24 k-points) to 84 s (60 atoms, 24 k-points) on 16 vCPUs, summing to 77 min.", "phono3py and FourPhonon, phonon Boltzmann transport with three-phonon scattering and randomly sampled four-phonon processes, after a fit of force constants to given forces (12 atoms, 810 three-phonon q-points): 6.9 min on 16 vCPUs (Intel Xeon).", "Together these used 22 vCPU-hours."]}}